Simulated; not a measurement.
{"formula": "CaPt2Si2", "space_group": "I4/mmm", "property": "Bader charges", "method": {"name": "r²SCAN, with Bader's analysis of the density", "program": "our DFT code", "known_error": "In our tests on over 100 crystals, our DFT code's and VASP's mean charges of an element differed by 0.01 e in the median, and by about 0.3 e at most, in perchlorates, where our DFT code's match a calculation with all the electrons."}, "notes": ["A Bader charge is not an oxidation state: in a salt it's usually smaller, and in an alloy it also counts how the atoms share the space.", "Our own script averages the atoms' charges, and gives any maximum of the density on a bond between two like atoms of a non-metal or metalloid to those atoms.", "Electrons between the atoms, as in an electride, count as an atom's unless the density has a maximum there.", "The values leave out spin–orbit coupling."], "caution": "The crystal's structure or ground state is in some doubt; see the notes after the results.", "values": {"mean_charges_e": {"Ca": 1.43, "Pt": -1.33, "Si": 0.61}, "mean_basin_volumes_Å3": {"Ca": 12.8, "Pt": 23.0, "Si": 14.1}}, "structure": {"cell": {"a": 4.203, "c": 9.853}, "sites": [["Ca", "2a", 0, 0, 0], ["Pt", "4d", 0, 0.5, 0.25], ["Si", "4e", 0, 0, 0.3774]], "relaxed_in": "r²SCAN", "starting_structure": "a calculated one from the Alexandria database"}, "ground_state": {"method": "r²SCAN", "program": "our DFT code", "energy_above_hull_meV_per_atom": 52, "magnetic_order": "none"}, "notes_on_the_results": {"notes": ["The remaining notes are on the crystal's structure and ground state.", "The crystal lies 52 meV per atom above another structure of this formula, one built by analogy with a form of CaPt₂Ge₂, in space group P4/nmm."]}, "run_times": {"this_property": ["Our DFT code, r²SCAN single point with Bader charges (5 atoms, 972 k-points): 29 s on 4 vCPUs (Intel Xeon)."]}}